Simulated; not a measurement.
{"formula": "MgMn3Rh4", "space_group": "Pmmm", "property": "barrier to an atom's migration", "of": {"atom": "Rh", "mechanism": "interstitial", "path": "the easiest"}, "method": {"name": "a search for hops in the learned potential PET-OMat, which gave no path to be calculated in r²SCAN", "program": "UPET 0.3.1 and ASE 3.30", "known_error": "For self-interstitials in our tests, plain r²SCAN was within 0.06 eV of the measured barrier in four pure metals, and 0.8 eV above it in platinum."}, "notes": ["The search ran in the learned potential PET-OMat, in a supercell of 128 atoms that repeats every 10.5 Å, with the crystal's lattice held. The interstitial and its saddles were then relaxed again in a cell of 256 atoms (12.2 Å), whose energies are given.", "Within one search, any second potential only recalculates the energies, with no atom moved, and its figures aren't given here.", "The remaining notes are on the crystal's structure and ground state.", "r²SCAN can give a metal moments that are too large, or that the real one lacks, and can choose the wrong order.", "r²SCAN's large moments on Mn made several metals' volumes over 5% too large in our tests."], "structure": {"cell": {"a": 3.053, "b": 4.276, "c": 8.618}, "sites": [["Mg", "1a", 0, 0, 0], ["Mn", "1c", 0, 0, 0.5], ["Mn", "2r", 0, 0.5, 0.2507], ["Rh", "1f", 0.5, 0.5, 0], ["Rh", "1h", 0.5, 0.5, 0.5], ["Rh", "2s", 0.5, 0, 0.2537]], "relaxed_in": "r²SCAN", "starting_structure": "a calculated one from the Alexandria database"}, "values": {"barrier_eV": null}, "ground_state": {"method": "r²SCAN", "program": "dft", "energy_above_hull_meV_per_atom": 0, "magnetic_order": "antiferromagnetic"}, "notes_on_the_results": {"notes": ["No barrier is given, since in the learned potential PET-OMat the extra Rh takes a site of Mn and pushes that atom out, which would then move on in its place.", "The interstitial can rest in several forms. Form A is a pair of Rh atoms 2.28 Å apart that share one Rh1 site. Form B, which is 0.34 eV higher, is at (0.01, 0.49, 0.20), with 1 Mn at 2.17 Å, 6 Rh at 2.51 to 2.91 Å and 2 Mg at 2.71 to 2.82 Å (1 atom of Mn has moved 1.7 Å). Form C, which is 0.47 eV higher, is a pair of Rh atoms 2.29 Å apart that share one Rh2 site. Form D, which is 0.69 eV higher, is at (0.00, 0.50, 0.40), with 3 Mn at 2.14 to 2.45 Å and 2 Rh at 2.36 Å.", "Energies are counted from the interstitial's lowest form. The interstitial's lowest hops are one from form A to form B, in which 3 atoms move together, by 2.50, 2.37 and 1.13 Å, with its saddle at 0.43 eV (0.92 in the smaller cell); one from form A to form A, in which 4 atoms move, but not in step, by 2.38, 2.37, 1.13 and 1.13 Å, at 0.44 eV (0.92 in the smaller cell); one from form A to form B, in which 2 atoms move together, by 1.51 and 1.13 Å, at 0.56 eV; one from form B to form B, in which 2 atoms move together, by 2.21 and 2.21 Å, at 0.57 eV; one from form C to form C, in which 4 atoms move together, by 2.35, 2.35, 1.14 and 1.14 Å, at 0.60 eV (0.97 in the smaller cell). Of 40 candidate hops, 14 were followed to a saddle. The search dropped 4 of the 40 beforehand, for lying over about 5 eV halfway or for sliding to another resting place.", "As the potential relaxes them, without DFT, the hops that it followed to a saddle cross the crystal in the ab plane at 0.43 eV, which fails a check and may be far off. That figure doesn't count as a value. Halfway along, and roughly relaxed by the potential in the smaller cell, one hop whose saddle wasn't reached lies at 0.58 eV. The search broke down there, so that is no result. Its band had its highest image at 2.58 eV when given up, which is no result either. Every barrier, place, length and energy here, but the perfect crystal's, comes from structures that the learned potential relaxed and DFT didn't."]}, "run_times": {"this_property": ["The learned potential PET-OMat, relaxations and nudged elastic bands for an interstitial's hops, then single points of the smaller cell in MACE-MPA-0 (129 atoms, at least 14 paths, minima and saddles relaxed again with 257 atoms): 4.3 h on 16 vCPUs (AMD EPYC)."]}}